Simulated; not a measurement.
{"formula": "Rb3As2", "space_group": "C2/c", "property": "plasma frequency and Fermi velocity", "method": {"name": "r²SCAN+rVV10", "program": "The DFT code and BoltzTraP2 26.3.1", "known_error": "In our tests on 28 metals, its plasma frequencies missed the measured ones by 13% in the median and were mostly too high, most of all in the magnets Fe and FeSn, at 1.7 and 2.6 times the measured."}, "notes": ["BoltzTraP2 interpolated the bands from 1248 irreducible k-points. The sums over the Fermi surface are at 300 K, without spin–orbit coupling. The plasma frequency is Drude's, unscreened. All electrons are taken to have one mean free path λ, which isn't calculated. Correlations that make electrons heavier are left out.", "These are the figures of the magnetic order that is given, and can change much with that order."], "caution": "The crystal's structure or ground state is in some doubt; see the notes after the results.", "values": {"plasma_frequency_eV": 0.79, "rms_fermi_velocity_1e5_m_per_s": 1.09, "resistivity_times_mean_free_path_1e-16_ohm_m2": 95.7, "lowest_plasma_frequency_eV": 0.66, "highest_plasma_frequency_eV": 0.99, "resistivity_times_mean_free_path_along_best_axis_1e-16_ohm_m2": 67.6, "resistivity_times_mean_free_path_along_worst_axis_1e-16_ohm_m2": 127, "spin_polarisation_of_current_percent": -100}, "structure": {"cell": {"a": 8.995, "b": 9.05, "c": 9.068, "beta": 103.93}, "sites": [["Rb", "4e", 0, 0.1674, 0.25], ["Rb", "8f", 0.2162, 0.4565, 0.9861], ["As", "8f", 0.0865, 0.2198, 0.6677]], "relaxed_in": "r²SCAN+rVV10", "starting_structure": "a calculated one, made by putting other elements into a structure from the Materials Project or the Crystallography Open Database and relaxing it with the learned potential PET-OMat"}, "ground_state": {"method": "r²SCAN+rVV10", "program": "dft", "energy_above_hull_meV_per_atom": 19, "magnetic_order": "ferromagnetic", "kind_of_order_is_decided_in_this_method": false}, "notes_on_the_results": {"notes": ["The plasma frequency is 0.99 eV at 6° from c, 0.69 along b and 0.66 at 6° from the normal to the bc plane, with a root mean square of 0.79.", "The resistivity times λ is 67.6 × 10⁻¹⁶ Ω m² at 9° from c, 115 along b and 127 at 9° from the normal to the bc plane, with a harmonic mean of 95.7.", "The mean plasma frequency is 0.03 eV for the majority spin and 0.79 eV for the minority spin, which add in squares. In these sums the two spins have 0.00 and 0.72 states per eV and atom. With one relaxation time, the current's spin polarisation is 100%, in favour of the minority spin.", "The remaining notes are on the crystal's structure and ground state.", "The magnetic order is undecided, since a rougher run with opposed spins, which are slight within the atomic spheres, ended near or below parallel spins and wasn't followed up. DFT often gives a metal weak moments that the real one lacks, so this one's may not be real."]}, "run_times": {"this_property": ["r²SCAN+rVV10 single point with band energies, 7 runs (10 atoms, 294 k-points, spin-polarised): from 17 s (bands at 69 k-points) to 1.9 min (bands at 1,248 k-points) on 16 vCPUs, summing to 7.1 min.", "BoltzTraP2, band interpolation and Boltzmann transport, 4 runs (10 atoms): from 3 s (7 bands, 69 irreducible k-points) to 7 s (7 bands, 1,248 irreducible k-points) on 4 vCPUs (AMD EPYC), summing to 16 s.", "Together these used 1.9 vCPU-hours."]}}